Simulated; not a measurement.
{"formula": "Be3Al2Si6O18", "space_group": "P6/mcc", "property": "the elastic constants, and the bulk, shear and Young's moduli", "method": {"name": "small strains, starting from the crystal as relaxed in optB88-vdW", "program": "VASP 6.6.1", "run_in": "optB88-vdW", "as_run": ["VASP strained the relaxed crystal, in optB88-vdW."], "in_general": "The cell is strained slightly along each independent direction, its atoms are relaxed, and the elastic constants are read from the stresses, in the ground state's own method and magnetic order. The moduli are Hill's means for a dense polycrystal at 0 K. They say how a perfect crystal gives at first, and nothing of when it yields or breaks. Our DFT code, VASP or ABINIT gives the forces and stresses, and our own scripts fit the constants to them. Outside our DFT code they also relax the atoms, and they correct VASP's stress for its cutoff."}, "notes": ["VASP strained the relaxed crystal, in optB88-vdW."], "structure": {"cell": {"a": 9.286, "c": 9.25}, "sites": [["Be", "6f", 0.5, 0, 0.25], ["Al", "4c", "1/3", "2/3", 0.25], ["Si", "12l", 0.1156, 0.3877, 0], ["O", "12l", 0.0737, 0.7638, 0], ["O", "24m", 0.1451, 0.499, 0.1457]], "relaxed_in": "optB88-vdW", "starting_structure": "a measured one from the Crystallography Open Database"}, "values": {"bulk_modulus_in_GPa": 174, "shear_modulus_in_GPa": 73, "Young's_modulus_in_GPa": 192}, "notes_on_the_results": {"notes": ["Elastic constants in GPa (atoms relaxed under strains of about 1%, x along a and y in the plane of a and b): C₁₁ = 292, C₁₂ = 124, C₁₃ = 116, C₃₃ = 268, C₄₄ = 60.5.", "A polycrystal, by Hill's mean: bulk modulus 174 GPa, shear modulus 73.1 GPa, Young's modulus 192 GPa, Poisson's ratio 0.32."]}, "run_times": {"this_calculation": ["The learned potential PET-OMat, finite-difference Hessian to precondition DFT's relaxation, 5 runs (58 atoms): 11 to 26 s each on 4 vCPUs (AMD EPYC), summing to 93 s.", "VASP, optB88-vdW relaxation in a fixed cell for the elastic constants, 5 runs (58 atoms, 4×4×4 k-mesh): from 7.9 min (2 steps) to 28 min (3 steps) on 32 vCPUs, summing to 88 min.", "Together these used 47 vCPU-hours."]}}